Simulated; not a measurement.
{"formula": "Ca8Fe5Al3O20", "space_group": "P1", "property": "relaxed structure and formation energy", "method": {"name": "r²SCAN+U (U = 2.5 eV on Fe)", "program": "dft", "known_error": "On oxides and halides with a U in our tests, it missed measured formation enthalpies by 0.03 eV per atom and volumes by 1% on average. Its competing phases and elements may have used any of our builds. Put on one zero, their energies agreed within 0.13 meV per atom in nine of ten, but about one magnetic run in fifty ended in another state."}, "notes": ["A learned potential took the relaxation's first steps, and DFT finished it. No distortion of lower symmetry was looked for, except any that an order of spins or orbitals brings, so the crystal may be unstable against one.", "The hull is built from a list of measured and predicted phases of these elements, in the same method. Most of those were relaxed by a learned potential and then loosely by DFT, which in a few left the potential's cell as it was.", "The energies of the metals with a U, and of O₂, F₂ and Cl₂, each have a shift that is fitted to measured formation enthalpies.", "A label such as Ca1 counts that element's sites, in the structure's order.", "The formation energy is relative to fcc Ca, Fe's fitted energy, fcc Al and O₂'s fitted energy.", "Its gap is called direct or indirect in the zone of the magnetic cell, which is twice as large as the crystal's primitive cell and folds its bands.", "In our tests on oxides, the gap in r²SCAN with a U missed measured ones by 0.5 eV on average, and was about as often too wide as too narrow.", "r²SCAN+U can choose the wrong magnetic order, or give one to a crystal that really has none."], "structure": {"cell": {"a": 5.428, "b": 8.341, "c": 10.579, "alpha": 108.48, "beta": 90.01, "gamma": 108.91}, "sites": [["Ca", "1a", 0, 0, 0], ["Ca", "1a", 0.0006, 0.9999, 0.4967], ["Ca", "1a", 0.2901, 0.5787, 0.1437], ["Ca", "1a", 0.2916, 0.5797, 0.6435], ["Ca", "1a", 0.5425, 0.9992, 0.7483], ["Ca", "1a", 0.5445, 1.0004, 0.2492], ["Ca", "1a", 0.8333, 0.5791, 0.3905], ["Ca", "1a", 0.8347, 0.5789, 0.8957], ["Fe", "1a", 0.231, 0.2893, 0.2971], ["Fe", "1a", 0.2341, 0.2934, 0.799], ["Fe", "1a", 0.6006, 0.2864, 0.5463], ["Fe", "1a", 0.603, 0.2889, 0.048], ["Fe", "1a", 0.917, 0.7891, 0.7001], ["Al", "1a", 0.4168, 0.789, 0.4457], ["Al", "1a", 0.4175, 0.79, 0.9541], ["Al", "1a", 0.9173, 0.7899, 0.1995], ["O", "1a", 0.1749, 0.8104, 0.081], ["O", "1a", 0.1784, 0.8092, 0.328], ["O", "1a", 0.1835, 0.8117, 0.5754], ["O", "1a", 0.19, 0.8136, 0.835], ["O", "1a", 0.225, 0.519, 0.3862], ["O", "1a", 0.2285, 0.521, 0.8941], ["O", "1a", 0.2794, 0.2889, 0.118], ["O", "1a", 0.2795, 0.2896, 0.6185], ["O", "1a", 0.5551, 0.2911, 0.3683], ["O", "1a", 0.5546, 0.2884, 0.8686], ["O", "1a", 0.6064, 0.0571, 0.5207], ["O", "1a", 0.6089, 0.061, 0.0293], ["O", "1a", 0.6453, 0.7665, 0.8233], ["O", "1a", 0.6498, 0.7653, 0.5638], ["O", "1a", 0.6551, 0.7689, 0.3178], ["O", "1a", 0.6605, 0.7703, 0.071], ["O", "1a", 0.8354, 0.5198, 0.139], ["O", "1a", 0.8408, 0.509, 0.6419], ["O", "1a", 0.9937, 0.0694, 0.7802], ["O", "1a", 0.9989, 0.0595, 0.2755]], "relaxed_in": "r²SCAN+U (U = 2.5 eV on Fe)", "before_relaxation": {"source": "a calculated one from the Materials Project", "space_group": "P1", "cell": {"a": 5.499, "b": 8.411, "c": 10.718, "alpha": 108.57, "beta": 90.01, "gamma": 108.98}, "sites": [["Ca", "1a", 0, 0, 0], ["Ca", "1a", 0.0004, 0.9992, 0.4961], ["Ca", "1a", 0.2892, 0.5766, 0.1435], ["Ca", "1a", 0.2907, 0.5769, 0.6423], ["Ca", "1a", 0.5426, 0.9997, 0.7489], ["Ca", "1a", 0.544, 0.999, 0.2484], ["Ca", "1a", 0.8321, 0.5761, 0.39], ["Ca", "1a", 0.834, 0.5767, 0.8946], ["Fe", "1a", 0.2293, 0.2877, 0.3005], ["Fe", "1a", 0.2322, 0.2925, 0.8021], ["Fe", "1a", 0.6016, 0.2846, 0.5494], ["Fe", "1a", 0.6033, 0.2874, 0.0512], ["Fe", "1a", 0.9167, 0.7881, 0.7007], ["Al", "1a", 0.4167, 0.7881, 0.4471], ["Al", "1a", 0.4166, 0.7879, 0.9538], ["Al", "1a", 0.9166, 0.788, 0.1999], ["O", "1a", 0.1743, 0.8111, 0.0819], ["O", "1a", 0.1801, 0.81, 0.3291], ["O", "1a", 0.1834, 0.8136, 0.5768], ["O", "1a", 0.1915, 0.8155, 0.836], ["O", "1a", 0.22, 0.5167, 0.3901], ["O", "1a", 0.2247, 0.5205, 0.8967], ["O", "1a", 0.2769, 0.2878, 0.1197], ["O", "1a", 0.2775, 0.2876, 0.6195], ["O", "1a", 0.5562, 0.2885, 0.3693], ["O", "1a", 0.5559, 0.2882, 0.8703], ["O", "1a", 0.6098, 0.0551, 0.5242], ["O", "1a", 0.6119, 0.0598, 0.0319], ["O", "1a", 0.6426, 0.7618, 0.8226], ["O", "1a", 0.6492, 0.761, 0.5636], ["O", "1a", 0.6524, 0.7649, 0.3178], ["O", "1a", 0.6597, 0.7661, 0.0707], ["O", "1a", 0.8387, 0.5176, 0.1425], ["O", "1a", 0.8459, 0.5058, 0.6448], ["O", "1a", 0.9876, 0.0704, 0.7854], ["O", "1a", 0.9944, 0.0583, 0.2783]]}}, "values": {"formation_energy_eV_per_atom": -2.791, "energy_above_hull_meV_per_atom": 13, "band_gap_eV": 2.47, "gap_is_direct": true, "least_direct_gap_eV": 2.47, "density_g_per_cm3": 3.89, "volume_Å3_per_atom": 11.86, "magnetic_order": "antiferromagnetic", "kind_of_order_is_decided_in_this_method": true, "net_moment_μB_per_formula_unit": 0.0, "dimensions_of_bonding": 3, "is_polar": true, "nearest_neighbours_Å": {"Fe–O": 1.85, "Al–O": 1.86, "Ca–O": 2.32}, "neighbours": {"Ca1, Ca3, Ca4, Ca5, Ca6 and Ca8": "8 O at 2.32 to 2.85 Å [1 more O at 3.15 to 3.22 Å]", "Ca2 and Ca7": "8 O (7 at 2.32 to 2.55 and 1 at 2.87 to 2.90 Å) [1 more O at 3.16 to 3.17 Å]", "Fe1, Fe2, Fe3 and Fe4": "4 O at 1.85 to 1.92 Å [FeO₄ tetrahedron, angles 103 to 133°]", "Fe5": "6 O (2 at 1.96, 2 at 1.97 and 2 at 2.11 Å) [FeO₆ octahedron, angles 86 to 94°]", "Al1, Al2 and Al3": "6 O at 1.86 to 2.04 Å [AlO₆ octahedron, angles 87 to 94°]", "O1, O2, O15 and O16": "2 Al at 1.88 to 1.90 Å (171° apart) and 4 Ca at 2.41 to 2.50 Å", "O3, O4, O13 and O14": "1 Al at 1.86 to 1.88 Å, 1 Fe at 1.96 to 1.97 Å (Al–O–Fe 169 to 170°) and 4 Ca at 2.40 to 2.53 Å", "O5, O11, O17 and O20": "1 Fe at 1.86 Å, 1 Al at 2.02 to 2.03 Å (Fe–O–Al 148 to 149°) and 3 Ca at 2.34 to 2.80 Å", "O6 and O12": "1 Fe at 1.86 Å, 1 Al at 2.02 to 2.04 Å (Fe–O–Al 147°) and 3 Ca (2 at 2.34 to 2.53 and 1 at 2.85 Å)", "O7, O8, O9 and O10": "2 Fe at 1.91 to 1.92 Å (121° apart) and 2 Ca at 2.32 to 2.33 Å", "O18": "2 Fe at 1.85 and 2.11 Å and 3 Ca (1 at 2.32, 1 at 2.56 and 1 at 2.90 Å)", "O19": "2 Fe at 1.85 and 2.11 Å and 3 Ca (1 at 2.32, 1 at 2.57 and 1 at 2.87 Å)"}, "shortest_distances_of_other_pairs_Å": {"Ca–Al": 3.01, "Ca–Fe": 3.03, "Ca–Ca": 3.13, "Fe–Fe": 3.32, "Fe–Al": 3.72, "Al–Al": 3.76}, "lowest_mixture_of_other_formulas": [{"formula": "Ca2FeAlO5", "space_group": "Ima2", "share_of_atoms": 0.75, "formation_energy_eV_per_atom": -2.922, "structure_is_from": "the Materials Project"}, {"formula": "Ca2Fe2O5", "space_group": "Pnma", "share_of_atoms": 0.25, "formation_energy_eV_per_atom": -2.452, "structure_is_from": "the Materials Project"}], "energy_above_that_mixture_meV_per_atom": 13}, "notes_on_the_results": {"notes": ["Through its 8 O, each Ca shares faces with 3 Ca, 0 to 1 Fe and 2 to 3 Al, edges with 1 to 2 Fe and 0 to 1 Al, and corners with 9 Ca and 3 Fe. Through their 4 O, Fe1 and Fe4 each share edges with 2 Ca, and corners with 6 Ca, 2 Fe (Fe–O–Fe 121°) and 2 Al. Through their 4 O, Fe2 and Fe3 each share edges with 2 Ca, and corners with 6 Ca, 3 Fe (Fe–O–Fe 121 to 145°) and 1 Al. Through its 6 O, Fe5 shares faces with 6 Ca, edges with 2 Ca, and corners with 2 Fe (Fe–O–Fe 144 to 145°) and 4 Al. Through their 6 O, Al1 and Al2 each share faces with 6 Ca, edges with 2 Ca, and corners with 4 Fe and 2 Al (Al–O–Al 171°). Through its 6 O, Al3 shares faces with 6 Ca, edges with 2 Ca, and corners with 2 Fe and 4 Al (Al–O–Al 171°).", "No other structure of this formula was found to lie lower.", "Occupations of the d shells' natural orbitals, out of 1 for each spin, with U = 2.5 eV on Fe: Fe1, majority 1.00 × 2, 0.99 × 2, 0.98 and minority 0.26, 0.21, 0.19, 0.15, 0.12; Fe2, majority 1.00 × 2, 0.99 × 2, 0.98 and minority 0.25, 0.21 × 2, 0.15, 0.12; Fe3, majority 1.00 × 2, 0.99 × 2, 0.98 and minority 0.25, 0.21 × 2, 0.15, 0.12; Fe4, majority 1.00 × 2, 0.99 × 2, 0.98 and minority 0.26, 0.21, 0.19, 0.15, 0.12. Other sites are left out."]}, "run_times": {"relaxation_and_ground_state": ["The learned potential PET-OMat, first guess at the structure, which DFT may not use (36 atoms): 13 s on 4 vCPUs (AMD EPYC).", "r²SCAN+U single point, 53 runs: from 14 s (72 atoms, 12 k-points, spin-polarised, light settings) to 3.9 min (72 atoms, 60 k-points, spin-polarised) on 16 vCPUs, summing to 28 min.", "r²SCAN+U relaxation, 3 runs (spin-polarised, 5 steps): from 47 s to 50 s (both of those: 36 atoms, 24 k-points) on 16 vCPUs (AMD EPYC), summing to 2.4 min.", "r²SCAN+U single point with band energies, 2 runs (72 atoms, 60 k-points, spin-polarised): 7.5 min (bands at 62 k-points) and 10 min (bands at 103 k-points) on 16 vCPUs (AMD EPYC).", "Together these used 13 vCPU-hours."]}}